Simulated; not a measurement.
{"formula": "Ca2MgWO6", "space_group": "P2_1/c", "property": "point defect", "of": {"defect": "Al on Mg's site"}, "method": {"name": "HSE06 supercell at one k-point, with the atoms held where r²SCAN left them after a search in PBEsol, and corrected for its size", "program": "VASP 6.6.1, with our DFT code for the band gap and the permittivities, and pydefect 0.10.1 for the correction", "known_error": "Twenty donors' levels were 0.13 eV from measured ones on average, but the eight deeper than 0.1 eV were 0.3 off and the worst 1.2."}, "notes": ["Charges from +1 to −1 were calculated, in a supercell of 80 atoms whose images lie 10.8 Å apart. There, at one mean-value k-point, away from Γ, VASP relaxed ten defect structures with PBEsol, and then, with r²SCAN, the best at each charge that the defect held. A relaxation stops, often at its first step in the second functional, once it is predicted to gain under 4 meV more in the first or 8 meV in the second, and that gain is counted. One that runs out of steps may have up to 50 meV left. The size correction (after Kumagai and Oba) uses a static permittivity of 18 to 21 by axis.", "Only the nearest neighbours are listed, so longer bonds may be left out.", "In such a compound of W, HSE06's gap may be too wide as well as too narrow, and the levels' depths err with it.", "The remaining notes are on the crystal's structure and ground state.", "In a wide-gap oxide of Ti, V, Nb, Ta, Mo or W, the gap in r²SCAN is typically 0 to 15% below the measured edge of absorption, by our tests."], "caution": "Some of these results are doubtful; see the notes after them.", "values": {"host_band_gap_eV": 4.85, "stable_charges": [1, 0], "further_charges_may_be_stable": true, "transition_levels": [{"charges": "+1/0", "above_valence_band_eV": null, "below_conduction_band_eV": null}]}, "structure": {"cell": {"a": 5.402, "b": 5.556, "c": 9.396, "beta": 124.95}, "sites": [["Ca", "4e", 0.2362, 0.0509, 0.7478], ["Mg", "2a", 0, 0, 0], ["W", "2d", 0.5, 0, 0.5], ["O", "4e", 0.17, 0.1953, 0.4563], ["O", "4e", 0.2589, 0.7162, 0.4509], ["O", "4e", 0.3483, 0.0276, 0.2595]], "relaxed_in": "r²SCAN", "starting_structure": "a measured one from the Crystallography Open Database"}, "ground_state": {"method": "r²SCAN", "program": "our DFT code", "energy_above_hull_meV_per_atom": 0, "magnetic_order": "none"}, "notes_on_the_results": {"notes": ["VASP then ran HSE06 on three of the defect's structures and on the perfect cell, with the atoms held. Those are the states that were stable in r²SCAN or might become so, and the hybrid hasn't tested any other charge. The valence-band top is the perfect cell's highest level, moved by r²SCAN's step from its k-point to the true top, and the gap of 4.8 eV is HSE06's by our DFT code. These values leave out spin–orbit coupling, which narrows the ground state's gap by 0.08 eV.", "As the Fermi level rises through the gap, the defect's charge goes from +1 to 0. (+1/0) isn't settled: at a charge of 0, the study in r²SCAN, with self-interaction taken out, traps its electron, and the hybrid binds it less than that study does, and by under 0.6 eV if at all, on a structure from that study. It isn't known whether the defect can turn negative.", "Counting from the valence-band top, the study from r²SCAN's energies, in the same gap, has (+1/0) at 4.02 eV. That study's energy at a charge of 0 isn't plain r²SCAN's, whose self-interaction tends to spread a carrier. The trapped electron's energy is taken from its orbital, as calculated in the same structure without that carrier.", "At a charge of +1, it has 6 O at 1.95 Å, where Mg had 6 O at 2.07 Å.", "With self-interaction taken out, the study in r²SCAN traps an electron 0.83 eV from the conduction-band bottom, at a charge of 0. Methods can differ by half an eV or more on such a carrier, even on one structure.", "At a charge of −1 the extra electrons spread widely from each of the search's usual starting structures that settled in PBEsol, whose conduction band lies too low. So four distorted starting structures were relaxed again at a k-point where that band lies 0.06 eV higher. None gave a settled structure with those electrons localised in the gap. A DX centre isn't ruled out.", "These further numbers aren't settled. A state at a charge of 0 isn't counted, since a carrier is bound less than in r²SCAN with its self-interaction taken out. If it is counted, then by HSE06's own states, at +1 and 0, (+1/0) lies 0.51 eV below the conduction-band bottom.", "No starting structure put a second electron into the first one's distortion, so a state with two may lie lower than any here, which would deepen its level or add one."]}, "run_times": {"this_property": ["Our DFT code, r²SCAN single point (20 atoms, 36 k-points): 10 s on 4 vCPUs (AMD EPYC).", "Our DFT code, HSE06 single point with band energies (20 atoms, 24 k-points, bands at 4 k-points): 66 s on 16 vCPUs (AMD EPYC).", "Our DFT code, r²SCAN single point with band energies (20 atoms, 90 k-points, bands at 4 k-points): 12 s on 4 vCPUs (AMD EPYC).", "Our DFT code, r²SCAN DFPT Γ-point phonons, permittivity and Born charges with their ground state (20 atoms, 36 k-points, further k-points of its own for the field's response): 56 s on 16 vCPUs (AMD EPYC).", "pydefect, finite-size charge corrections, 16 runs: 2 to 5 s each on 4 vCPUs, summing to 48 s.", "Its runs, timed or not, include those on the perfect crystal, and the semilocal search for the defect's structures."]}}